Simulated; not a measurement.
{"formula": "Au6Zn5Sn", "space_group": "P2/m", "property": "orbital make-up of the electronic states", "method": {"name": "r²SCAN, with Löwdin's projections of the states", "program": "our DFT code", "known_error": "In our tests on 61 crystals, our DFT code and VASP agreed within 0.05 eV on a centre and 1 point on a share nine times in ten, but another choice of orbitals often changes a share by 10 to 60% of itself, and typically moves a centre by 0.1 eV, or by 0.3 for an early metal's d and 0.7 for a metal's p."}, "notes": ["Our DFT code projects the states on free atoms' orbitals, made orthogonal by Löwdin's method, and our own script averages over energy, so counts and shares are approximate.", "A shell's centre is the mean energy of the middle 80% of its filled states, over all its element's atoms, and its marks are the means around their 10% and 90% points. Its count includes its share of the bonds, so a formally empty shell has one too.", "In our tests against measurement (in arXiv:1505.05245 and arXiv:2007.11150), r²SCAN put the d states of Zn and Cd 1.6 to 3.2 eV too high.", "Energies are from the Fermi level, and states are counted down to −12 eV, or −17 for Zn 3d, Sn 5s and Sn 5p. A shell may have gaps between its marks, so its centre is a mean and needn't be a level. Weight in a distant band can pull a mark far out, and the centre too.", "Densities of states are of both spins, and are converged to about 5%, except beside narrow peaks and in dips. Those at the Fermi level are averaged over about 0.1 eV, so beside a steep edge they take in its tail.", "These states are calculated without spin–orbit coupling, which would split Au 5d and Sn 5p."], "caution": "Some of these results are doubtful; see the notes after them.", "values": {"filled_shells": {"Au 5d": {"electrons_per_atom": 9.8, "centre_eV": -5.16, "lower_mark_eV": -7.0, "upper_mark_eV": -3.7}, "Zn 3d": {"electrons_per_atom": 10.0, "centre_eV": -7.98, "lower_mark_eV": -8.3, "upper_mark_eV": -7.0}, "Sn 5s": {"electrons_per_atom": 1.7, "centre_eV": -7.69, "lower_mark_eV": -10.6, "upper_mark_eV": -1.6}, "Sn 5p": {"electrons_per_atom": 3.3, "centre_eV": -4.12, "lower_mark_eV": -8.0, "upper_mark_eV": -0.8}}, "states_at_the_fermi_level_per_eV_per_atom": 0.25, "mean_states_per_eV_per_atom_in_ranges_from_the_fermi_level": {"−1.5 to 0 eV": 0.27, "−0.3 to 0 eV": 0.26, "0 to 0.3 eV": 0.27, "0 to 1.5 eV": 0.27}, "shares_at_the_fermi_level_percent": {"Au 5d": 13, "Sn 5p": 12, "Sn 5s": 3, "Zn 3d": 1, "the rest": 71}, "states_at_the_fermi_level_per_eV_per_atom_of_its_element": {"Au 5d": 0.064, "Zn 3d": 0.006, "Sn 5s": 0.1, "Sn 5p": 0.38}}, "structure": {"cell": {"a": 4.497, "b": 6.644, "c": 6.814, "beta": 100.89}, "sites": [["Au", "2i", 0, 0.2301, 0], ["Au", "4o", 0.2965, 0.2376, 0.6482], ["Zn", "1d", 0.5, 0, 0], ["Zn", "2m", 0.1986, 0, 0.3243], ["Zn", "2n", 0.1874, 0.5, 0.3411], ["Sn", "1e", 0.5, 0.5, 0]], "relaxed_in": "r²SCAN", "starting_structure": "a calculated one from the Alexandria database"}, "ground_state": {"method": "r²SCAN", "program": "our DFT code", "energy_above_hull_meV_per_atom": 81, "magnetic_order": "none"}, "notes_on_the_results": {"notes": ["Within 1.5 eV of the Fermi level the density of states, per eV and atom and averaged over about 0.1 eV, is highest (0.31) at the lower end of that range. Within 1.5 eV of the Fermi level it is lowest (0.25) at +1.20 eV.", "The rest of the states lies in shells that aren't named, such as most elements' outer s, or in no orbital, as between the atoms. At the Fermi level it is so large that the named shells are a poor description. Most metals' empty p shells aren't projected on, so their neighbours' counts and shares take in part of that weight."]}, "run_times": {"this_property": ["Our DFT code, r²SCAN single point with density of states (12 atoms, 288 k-points, 1,500-point k-mesh for the density of states): 38 s on 16 vCPUs (AMD EPYC)."]}}